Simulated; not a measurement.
{"formula": "LiAlSi2O6", "space_group": "C2/c", "property": "the elastic constants, and the bulk, shear and Young's moduli", "method": {"name": "small strains, starting from the crystal as relaxed in revPBE", "program": "our DFT code", "run_in": "revPBE", "as_run": ["Our DFT code strained the relaxed crystal, in revPBE."], "in_general": "The cell is strained slightly along each independent direction, its atoms are relaxed, and the elastic constants are read from the stresses, in the ground state's own method and magnetic order. The moduli are Hill's means for a dense polycrystal at 0 K. They say how a perfect crystal gives at first, and nothing of when it yields or breaks. Our DFT code, VASP or ABINIT gives the forces and stresses, and our own scripts fit the constants to them. Outside our DFT code they also relax the atoms, and they correct VASP's stress for its cutoff."}, "notes": ["Our DFT code strained the relaxed crystal, in revPBE."], "values": {"bulk_modulus_in_GPa": 120, "shear_modulus_in_GPa": 70, "Young's_modulus_in_GPa": 176}, "structure": {"cell": {"a": 9.708, "b": 8.544, "c": 5.307, "beta": 110.77}, "sites": [["Li", "4e", 0, 0.2299, 0.25], ["Al", "4e", 0, 0.5968, 0.25], ["Si", "8f", 0.2072, 0.0928, 0.7428], ["O", "8f", 0.1094, 0.4174, 0.1397], ["O", "8f", 0.1336, 0.2641, 0.7], ["O", "8f", 0.1463, 0.0176, 0.436]], "relaxed_in": "revPBE", "starting_structure": "a measured one from the Crystallography Open Database"}, "notes_on_the_results": {"notes": ["Elastic constants in GPa (atoms relaxed under strains of about 1%, x along a and y in the plane of a and b): C₁₁ = 190, C₁₂ = 71.0, C₁₃ = 90.2, C₂₂ = 187, C₂₃ = 78.0, C₃₃ = 246, C₄₄ = 90.9, C₅₅ = 90.8, C₆₆ = 58.7, C₁₅ = 32.8, C₂₅ = 6.1, C₃₅ = −16.1, C₄₆ = 7.8.", "A polycrystal, by Hill's mean: bulk modulus 120 GPa, shear modulus 70.2 GPa, Young's modulus 176 GPa, Poisson's ratio 0.26."]}, "run_times": {"this_calculation": ["Our DFT code, revPBE relaxation in a fixed cell for the elastic constants, 9 runs (20 atoms, 96 k-points): from 9 s (3 steps) to 37 s (10 steps) on 16 vCPUs, summing to 3.5 min."]}}